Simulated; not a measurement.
{"formula": "CuMnAsO6", "space_group": "P-31c", "property": "magnetocrystalline anisotropy and orbital moments", "method": {"name": "r²SCAN with spin–orbit coupling, by second variation with a local stand-in for r²SCAN's exchange–correlation kernel in the spins' response", "program": "dft", "known_error": "On 20 ferromagnetic metals in our tests, given their measured structures and orders, it had the measured easy direction for 15 and the anisotropy constant within a factor of two for 10, but another order can reverse its sign."}, "notes": ["The finest k-mesh has 2,560 points, with 101 empty bands and a smearing of 0.1 eV.", "In the calculated order, spins are opposed in all of the Cu–Mn pairs at 3.50 Å and in none of the Cu–Cu pairs at 4.28 Å. The real crystal's pattern can be another.", "The remaining notes are on the crystal's structure and ground state.", "r²SCAN+U can choose the wrong magnetic order, or give one to a crystal that really has none."], "caution": "The crystal's structure or ground state is in some doubt; see the notes after the results.", "values": {"anisotropy_constant_MJ_per_m3": null}, "structure": {"cell": {"a": 4.797, "c": 8.563}, "sites": [["Cu", "2b", 0, 0, 0], ["Mn", "2c", "1/3", "2/3", 0.25], ["As", "2d", "2/3", "1/3", 0.25], ["O", "12i", 0.0079, 0.3601, 0.6316]], "relaxed_in": "r²SCAN+U (U = 3 eV on Cu and 1.7 eV on Mn)", "starting_structure": "a calculated one from the Alexandria database"}, "ground_state": {"method": "r²SCAN+U", "program": "dft", "energy_above_hull_meV_per_atom": 112, "magnetic_order": "ferrimagnetic"}, "notes_on_the_results": {"notes": ["None of the figures below is given as a value, since it is an oxide or a halide that comes out as a metal, which is often false and then spoils the anisotropy.", "Spin–orbit coupling is added to the collinear state by second variation. In r²SCAN the spin moments within atomic spheres are Cu −0.96, Mn 2.34, O −0.12 μB. This calculation leaves out the U, so its moments and gap differ from the ground state's. The net spin moment gives μ₀M = 0.14 T. The magnetic atoms are taken to be those of Cu and Mn.", "The easy axis comes out as c. Spins at right angles to it, along [1 −1 0], cost 0.122 meV per magnetic atom more, so K = 0.46 MJ/m³, to within about 0.01 from the k-points and their smearing.", "Orbital moments within atomic spheres, in second variation, with the spins along c and then along [1 −1 0], and positive where parallel to the atom's spin: Cu 0.070 and 0.072; Mn −0.015 and −0.013 μB.", "The remaining notes are on the crystal's structure and ground state.", "The Cu and Mn ions lie on a symmetry axis and, by a rough count from the net moment, may have their d level partly filled, and no run started from a Jahn–Teller distortion that alternates from ion to ion. So r²SCAN+U could have missed a gap that needs such a distortion, or an order of the orbitals or charges.", "The crystal comes out as a metal with its U, which suits insulators: a U favours moments, and an order of charges or orbitals that would open a gap can be missed."]}, "run_times": {"this_property": ["r²SCAN single point with force-theorem magnetic anisotropy, 2 runs (18 atoms, 320 k-points, spin-polarised): 38 s and 1.9 min (2,560-point k-mesh for the non-self-consistent bands) on 16 vCPUs (AMD EPYC).", "pymatgen, Ewald sums of magnetic dipoles: 2 s on 4 vCPUs (AMD EPYC).", "Together these used 40 vCPU-minutes."]}}